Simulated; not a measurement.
{"material": "amorphous Sn₆₅In₂₅Ga₁₀ oxide", "nominal_atomic_percent": {"Ga": 3.54, "In": 8.85, "O": 64.6, "Sn": 23.01}, "how_its_cells_were_made": "The learned potential PET-MAD-S 1.6 cooled 6 melts of about 100 atoms (starting temperature 3600 to 3900 K) at 78 to 85 K/ps, with its pressure corrected to DFT's, to 45% of their starting temperature, and then to 300 K in a few ps. VASP, in r²SCAN+rVV10 without spin, then relaxed each glass's atoms and volume at 0 K. Springs kept the hot anions from pairing. So fast a quench leaves more disorder than a real glass has, and the composition may really crystallise or unmix.", "cell": "Number 5 of 6. One cell's values scatter about the glass's.", "atoms_in_the_cell": {"Ga": 4, "In": 8, "O": 64, "Sn": 23}, "structure": {"method": "A learned potential's quench, last relaxed in r²SCAN+rVV10 by our DFT code.", "cubic_cell_side_angstrom": 10.766, "positions_angstrom": {"Ga": [[7.25, 4.55, 7.8], [2.26, 0.25, 8.58], [2.81, 5.76, 4.41], [5.34, 10.1, 8.04]], "In": [[9.3, 0.96, 2.41], [4.96, 2.27, 7.62], [1.6, 10.47, 1.31], [9.74, 6.53, 8.9], [4.02, 8.33, 2.94], [9.61, 8.51, 0.45], [0.65, 0.47, 5.18], [8.17, 7.8, 6.15]], "O": [[5.79, 3.8, 8.75], [4.61, 4.29, 1.2], [4.35, 6.93, 4.48], [8.61, 3.16, 7.19], [9.21, 10.53, 0.63], [6.26, 10.25, 0.11], [9.95, 2.12, 4.13], [8.93, 1.18, 9.0], [1.95, 9.83, 9.97], [8.51, 2.39, 0.89], [0.54, 3.97, 7.03], [4.33, 5.59, 6.68], [1.29, 4.41, 4.33], [5.15, 8.66, 9.18], [2.88, 1.39, 0.51], [5.84, 7.94, 1.86], [10.62, 3.54, 9.94], [6.57, 4.85, 3.46], [2.22, 0.13, 6.7], [7.23, 6.99, 4.45], [10.17, 0.98, 6.77], [6.75, 6.36, 7.08], [10.32, 6.6, 3.91], [8.98, 4.72, 4.86], [3.55, 6.12, 8.95], [1.18, 1.67, 9.0], [2.24, 6.82, 3.03], [9.82, 4.35, 2.3], [2.96, 3.74, 9.47], [0.19, 10.51, 3.15], [4.05, 4.33, 4.22], [7.7, 9.29, 7.44], [1.62, 4.23, 1.45], [3.17, 3.13, 6.83], [1.9, 1.79, 4.01], [1.04, 6.01, 8.74], [6.04, 2.06, 0.3], [6.49, 0.8, 8.09], [3.62, 9.86, 1.53], [5.65, 9.56, 4.09], [2.56, 7.11, 0.34], [4.86, 8.95, 6.63], [8.47, 4.9, 9.2], [8.1, 7.92, 9.97], [2.78, 8.19, 7.74], [10.65, 8.33, 9.39], [8.55, 7.61, 2.15], [7.29, 2.41, 3.41], [0.67, 9.04, 5.56], [1.86, 6.16, 6.01], [10.22, 6.13, 0.39], [7.64, 0.99, 5.48], [7.48, 10.69, 2.67], [9.67, 6.59, 6.82], [6.5, 3.85, 6.07], [0.51, 1.78, 1.46], [8.86, 9.08, 4.53], [7.51, 4.95, 1.23], [2.79, 9.5, 4.11], [0.53, 8.39, 1.75], [4.08, 0.61, 8.68], [4.9, 1.66, 2.68], [5.9, 6.3, 9.84], [4.87, 1.44, 5.51]], "Sn": [[10.32, 2.56, 8.14], [6.31, 8.05, 10.7], [1.19, 6.27, 1.45], [3.4, 2.62, 4.91], [4.9, 7.16, 7.83], [6.14, 0.74, 4.05], [4.61, 4.81, 10.1], [2.78, 9.07, 5.99], [8.43, 5.74, 3.08], [7.71, 0.89, 10.56], [4.68, 0.66, 0.88], [1.63, 2.82, 10.68], [8.3, 0.35, 7.25], [9.15, 4.29, 0.32], [5.69, 5.53, 5.13], [10.76, 5.42, 5.61], [6.23, 3.45, 1.97], [7.26, 8.73, 3.23], [0.6, 3.16, 2.97], [2.4, 4.92, 7.67], [10.71, 8.56, 3.76], [8.2, 2.94, 5.17], [1.82, 7.81, 9.41]]}}, "density": {"method": "The volume that VASP's r²SCAN+rVV10 gave after the learned potential's quench.", "known_error": "It was 4% from the measured density (root mean square) in 45 oxide glasses and dense films.", "g_per_cm3": 6.59}, "thermal_conductivity": {"method": "Calculated by the harmonic theory of Allen and Feldman, in r²SCAN+rVV10 without spin, by our plane-wave PAW DFT code. That relaxed the cell's atoms again at its volume, to 0.003 eV/Å, and found its force constants by perturbation theory, at 500 eV and Γ. They were interpolated to 4×4×4 wavevectors, with the long-ranged forces of the Born charges. A mode's diffusivity sums its couplings to the others by the heat flux, and we gave that sum's delta function a Gaussian's standard deviation of 1.1 meV, which is four spacings of the lower half of the modes. The modes have Bose–Einstein statistics, and the structure is frozen at every temperature. Anharmonicity, the long free paths of sound waves, any electrons' heat and a film's interfaces are left out.", "known_error": "It usually reads low, and it failed its check on films. For about 55 bulk oxide glasses at room temperature, it gave a median 0.8 of the measured value, and 0.65 to 1.1 for eight in ten. About a quarter of those were measured as diffusivities, which we multiplied by our own heat capacities. For 19 oxide and nitride films the median was 0.8 too, but that range was 0.5 to 1.6, and it predicted the changes between one laboratory's films no better than assuming none. In–Zn and In–Ga–Zn oxides read 0.45 to 0.75, and no oxide of Hf or Zr could be checked. Other temperatures are nearly unchecked, and the cold values can be much lower still, as Si₃N₄'s was at 100 K.", "at_300_k_w_per_m_k": 0.808, "along_x_y_and_z_at_300_k_w_per_m_k": [0.814, 0.804, 0.806], "by_temperature_w_per_m_k": {"100 K": 0.446, "150 K": 0.589, "200 K": 0.689, "250 K": 0.759, "300 K": 0.808, "400 K": 0.868, "500 K": 0.901, "600 K": 0.92}}, "dielectric_response": {"method": "Perturbation theory in r²SCAN+rVV10 by our DFT code, on a shifted 2×2×2 mesh, with the ions' part from the harmonic modes at Γ. One soft mode can dominate that part in a cell.", "known_error": "These weren't themselves checked against measurements. In 356 oxide cells both constants were a median 2% above those of a method in VASP, whose static constant erred by about 25% against measured oxides. That one was 1.6 to 1.8 times too high for five of nine films with much La or Zr, and only 0.4 to 0.6 of the four highest measured constants, those of Nb₂O₅, SrTa₂O₆, LaLuO₃ and a bismuth borate.", "electronic_dielectric_constant": 4.33, "static_dielectric_constant": 15.8, "mean_born_charges_e": {"Ga": 3.05, "In": 3.4, "O": -2.08, "Sn": 4.08}}, "run_times": ["r²SCAN+rVV10 relaxation, perturbation theory with a field and Allen–Feldman sums in our DFT code (99 atoms): 645 s on 16 vCPUs (AMD EPYC)."]}